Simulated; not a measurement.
{"formula": "Ba2Mg4AlGe3", "space_group": "P-4m2", "property": "orbital make-up of the electronic states", "method": {"name": "r²SCAN, with Löwdin's projections of the states", "program": "our DFT code", "known_error": "In our tests on 61 crystals, our DFT code and VASP agreed within 0.05 eV on a centre and 1 point on a share nine times in ten, but another choice of orbitals often changes a share by 10 to 60% of itself, and typically moves a centre by 0.1 eV, or by 0.3 for an early metal's d and 0.7 for a metal's p."}, "notes": ["Our DFT code projects the states on free atoms' orbitals, made orthogonal by Löwdin's method, and our own script averages over energy, so counts and shares are approximate.", "A shell's centre is the mean energy of the middle 80% of its filled states, over all its element's atoms, and its marks are the means around their 10% and 90% points. Its count includes its share of the bonds, so a formally empty shell has one too.", "Energies are from the Fermi level, and states are counted down to −17 eV. A shell may have gaps between its marks, so its centre is a mean and needn't be a level. Weight in a distant band can pull a mark far out, and the centre too.", "Densities of states are of both spins, and are converged to about 5%, except beside narrow peaks and in dips. Those at the Fermi level are averaged over about 0.1 eV, so beside a steep edge they take in its tail.", "The rest of the states lies in shells that aren't named, such as most elements' outer s, or in no orbital, as between the atoms. Most metals' empty p shells aren't projected on, so their neighbours' counts and shares take in part of that weight.", "The empty d shell of Ba is projected on for the shares, and not for the counts.", "The d shell of Ba is wide enough to take in part of the neighbours' states, so its weight at the Fermi level can be too high.", "These states are calculated without spin–orbit coupling, which would split Ba 5p."], "values": {"filled_shells": {"Ba 5p": {"electrons_per_atom": 6.0, "centre_eV": -13.53, "lower_mark_eV": -13.6, "upper_mark_eV": -13.2}, "Al 3p": {"electrons_per_atom": 2.8, "centre_eV": -1.77, "lower_mark_eV": -6.4, "upper_mark_eV": -0.3}, "Ge 4s": {"electrons_per_atom": 1.7, "centre_eV": -8.01, "lower_mark_eV": -8.8, "upper_mark_eV": -4.9}, "Ge 4p": {"electrons_per_atom": 4.1, "centre_eV": -1.76, "lower_mark_eV": -3.8, "upper_mark_eV": -0.5}}, "states_at_the_fermi_level_per_eV_per_atom": 0.34, "mean_states_per_eV_per_atom_in_ranges_from_the_fermi_level": {"−1.5 to 0 eV": 0.62, "−0.3 to 0 eV": 0.35, "0 to 0.3 eV": 0.31, "0 to 1.5 eV": 0.19}, "shares_at_the_fermi_level_percent": {"Ge 4p": 48, "Ba 5d": 20, "Al 3p": 19, "Ge 4s": 2, "the rest": 11}, "states_at_the_fermi_level_per_eV_per_atom_of_its_element": {"Ba 5d": 0.34, "Al 3p": 0.63, "Ge 4s": 0.023, "Ge 4p": 0.54}}, "structure": {"cell": {"a": 4.64, "c": 11.673}, "sites": [["Ba", "2g", 0, 0.5, 0.2465], ["Mg", "1a", 0, 0, 0], ["Mg", "1b", 0.5, 0.5, 0], ["Mg", "2g", 0, 0.5, 0.6367], ["Al", "1c", 0.5, 0.5, 0.5], ["Ge", "1d", 0, 0, 0.5], ["Ge", "2g", 0, 0.5, 0.8679]], "relaxed_in": "r²SCAN", "starting_structure": "a calculated one from the Alexandria database"}, "ground_state": {"method": "r²SCAN", "program": "our DFT code", "energy_above_hull_meV_per_atom": 63, "magnetic_order": "none"}, "notes_on_the_results": {"notes": ["Within 1.5 eV of the Fermi level the density of states, per eV and atom and averaged over about 0.1 eV, is highest (0.87) at −1.25 eV. It stays above half of that from −2.08 to −0.38 eV, which reaches beyond those 1.5 eV. Within 1.5 eV of the Fermi level it is lowest (0.005) at +0.55 eV."]}, "run_times": {"this_property": ["Our DFT code, r²SCAN single point with density of states, 2 runs (10 atoms, 192 k-points, 1,176-point k-mesh for the density of states): 20 to 37 s each on 16 vCPUs (AMD EPYC).", "Of these, the runs added for the analysis of the shells (methods run: r²SCAN) used 5.3 vCPU-minutes.", "Of these, the runs added for the analysis of the Fermi level (methods run: r²SCAN) used 9.9 vCPU-minutes.", "A calculation may also rest on runs that weren't added for it."]}}